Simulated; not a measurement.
{"formula": "Ba2AlSiP", "space_group": "P2_1/m", "property": "spin–orbit splittings at the band edges", "method": {"name": "r²SCAN with spin–orbit coupling", "program": "dft", "known_error": "In our tests on 11 semiconductors with no atom heavier than tellurium, r²SCAN's split-off energies were typically 5% under the measured ones (in Carrier and Wei, arXiv:cond-mat/0403409), while its gaps are usually too narrow, and its spin splittings have had only one test against measurement (Sakano et al., arXiv:1205.3005)."}, "notes": ["The bands, and so the gap, were made self-consistent with spin–orbit coupling, with no atom moved.", "The crystal has an inversion, which with time reversal keeps every level twofold, so no band's spins are split.", "Coordinates of k are in the reciprocal axes of the conventional cell."], "caution": "The crystal's structure or ground state is in some doubt; see the notes after the results.", "structure": {"cell": {"a": 7.859, "b": 4.34, "c": 9.876, "beta": 107.37}, "sites": [["Ba", "2e", 0.1886, 0.25, 0.4067], ["Ba", "2e", 0.2297, 0.25, 0.9561], ["Al", "2e", 0.5164, 0.25, 0.7372], ["Si", "2e", 0.6547, 0.25, 0.2991], ["P", "2e", 0.8206, 0.25, 0.8242]], "relaxed_in": "r²SCAN+rVV10", "starting_structure": "a calculated one from the Alexandria database"}, "values": {"r²SCAN_gap_without_the_coupling_eV": 0.38, "r²SCAN_gap_with_the_coupling_eV": 0.38, "valence_top_at": "Γ", "conduction_bottom_at": "near k = (0.41, 0.43, −0.33)", "valence_spin_splitting_meV": 0, "valence_spin_splitting_coefficient_α_eV_Å": 0, "conduction_spin_splitting_meV": 0, "conduction_spin_splitting_coefficient_α_eV_Å": 0}, "ground_state": {"method": "r²SCAN+rVV10", "program": "dft", "energy_above_hull_meV_per_atom": 80, "magnetic_order": "none"}, "notes_on_the_results": {"notes": ["Without the coupling, neither edge is a threefold level that lies clear of the other bands, so no split-off energy is given.", "The remaining notes are on the crystal's structure and ground state.", "In r²SCAN+rVV10, a gap as narrow as this crystal's is often half the real one, or less."]}, "run_times": {"this_property": ["r²SCAN single point, 2 runs (10 atoms): 7 s (32 k-points) and 13 s (120 k-points) on 4 vCPUs (AMD EPYC).", "r²SCAN single point with band energies (10 atoms, 72 k-points, bands at 137 k-points): 11 s on 16 vCPUs (AMD EPYC).", "r²SCAN single point with band energies, 3 runs (10 atoms, 72 k-points): from 14 s (bands at 15 k-points) to 16 s (bands at 23 k-points) on 4 vCPUs (AMD EPYC), summing to 46 s.", "r²SCAN+SOC single point with band energies (10 atoms, 50 k-points, with a search for the band edges over many further k-points): 14 s on 16 vCPUs (AMD EPYC).", "Together these used 11 vCPU-minutes."]}}